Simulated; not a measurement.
{"series": "Ions by the loss of X from In(NMe3)X3, in the gas", "what_changes": "the ligand X", "about": "These values are gathered from the members' own records, and the series may have further members that aren't given here. A pair of members is compared in the methods that have both. The methods disagree on it if two put it in opposite orders, each by more than any stated margin, and it's otherwise too close to tell if one is within that margin. Signs are counted likewise. A percentage is null where the mean size is within the margin. Agreement between methods doesn't show that they're right.", "quantities": [{"quantity": "the threshold at 0 K of dissociative attachment, with the electron on what is lost, in eV", "methods_and_checks": ["A threshold is the least energy that an electron has to bring for the parts at rest, with no barrier or resonance calculated, and a negative one means that the step gives out energy. Single points in PySCF, in a triple-zeta basis with diffuse functions (quadruple zeta for CCSD(T)), on ωB97X-D3(BJ) structures, with a shared spin–orbit shift and, unless the value is vertical, zero-point energy. A member may never have been made. Each ion has the lowest form that any start reached. Other isomers weren't searched for, and may lie lower. Thresholds of attachment aren't checked against measurements."], "members": [{"member": "e⁻ + InH3(NMe3) → InH2(NMe3) + H⁻ (X = H)", "ωB97M-V": 2.45, "PBE0-D3(BJ)": 2.47, "r²SCAN-D4": 2.39, "B2GP-PLYP-D3(BJ)": 2.6, "CCSD(T)": 2.47}, {"member": "e⁻ + InMe3(NMe3) → InMe2(NMe3) + CH3⁻ (X = Me)", "ωB97M-V": 2.84, "PBE0-D3(BJ)": 2.81, "r²SCAN-D4": 2.68, "B2GP-PLYP-D3(BJ)": 2.85}, {"member": "e⁻ + InCl3(NMe3) → InCl2(NMe3) + Cl⁻ (X = Cl)", "ωB97M-V": 0.53, "PBE0-D3(BJ)": 0.49, "r²SCAN-D4": 0.43, "B2GP-PLYP-D3(BJ)": 0.55}], "agreement": {"margin": 0.05, "all methods": {"on_each_member's_sign": {"agree": 3, "disagree": 0}, "on_each_pair's_order": {"agree": 3, "disagree": 0}}, "PBE0-D3(BJ) against ωB97M-V": {"on_each_member's_sign": {"agree": 3, "disagree": 0}, "on_each_pair's_order": {"agree": 3, "disagree": 0}, "mean_difference": -0.0167, "mean_absolute_difference_as_percent_of_the_mean_size": 1.5, "mean_absolute_difference_in_changes_between_members_as_percent_of_their_mean_size": 2.6}, "r²SCAN-D4 against ωB97M-V": {"on_each_member's_sign": {"agree": 3, "disagree": 0}, "on_each_pair's_order": {"agree": 3, "disagree": 0}, "mean_difference": -0.107, "mean_absolute_difference_as_percent_of_the_mean_size": 5.5, "mean_absolute_difference_in_changes_between_members_as_percent_of_their_mean_size": 4.3}, "B2GP-PLYP-D3(BJ) against ωB97M-V": {"on_each_member's_sign": {"agree": 3, "disagree": 0}, "on_each_pair's_order": {"agree": 3, "disagree": 0}, "mean_difference": 0.06, "mean_absolute_difference_as_percent_of_the_mean_size": 3.1, "mean_absolute_difference_in_changes_between_members_as_percent_of_their_mean_size": 6.1}}}, {"quantity": "the threshold at 0 K of dissociative ionisation, in eV", "methods_and_checks": ["A threshold is the least energy that an electron has to bring for the parts at rest, with no barrier or resonance calculated, and a negative one means that the step gives out energy. Single points in PySCF, in a triple-zeta basis with diffuse functions (quadruple zeta for CCSD(T)), on ωB97X-D3(BJ) structures, with a shared spin–orbit shift and, unless the value is vertical, zero-point energy. A member may never have been made. Each ion has the lowest form that any start reached. Other isomers weren't searched for, and may lie lower. The check that follows covers only the members that are marked as within it. On 16 measured thresholds of dissociative ionisation (of halomethanes, three hydrides and three carbonyls), ωB97M-V is off by a mean of 0.25 eV (2.1%), which passes the limit of 3% that was set beforehand, as do its trends."], "members": [{"member": "e⁻ + InH3(NMe3) → InH2(NMe3)⁺ + H + 2 e⁻ (X = H)", "ωB97M-V": 8.61, "PBE0-D3(BJ)": 8.47, "r²SCAN-D4": 8.58, "B2GP-PLYP-D3(BJ)": 8.45, "CCSD(T)": 8.61}, {"member": "e⁻ + InMe3(NMe3) → InMe2(NMe3)⁺ + CH3 + 2 e⁻ (X = Me)", "ωB97M-V": 7.8, "PBE0-D3(BJ)": 7.64, "r²SCAN-D4": 7.55, "B2GP-PLYP-D3(BJ)": 7.65}, {"member": "e⁻ + InCl3(NMe3) → InCl2(NMe3)⁺ + Cl + 2 e⁻ (X = Cl)", "ωB97M-V": 10.81, "PBE0-D3(BJ)": 10.72, "r²SCAN-D4": 10.8, "B2GP-PLYP-D3(BJ)": 10.74}], "agreement": {"margin": 0.05, "all methods": {"on_each_member's_sign": {"agree": 3, "disagree": 0}, "on_each_pair's_order": {"agree": 3, "disagree": 0}}, "PBE0-D3(BJ) against ωB97M-V": {"on_each_member's_sign": {"agree": 3, "disagree": 0}, "on_each_pair's_order": {"agree": 3, "disagree": 0}, "mean_difference": -0.13, "mean_absolute_difference_as_percent_of_the_mean_size": 1.4, "mean_absolute_difference_in_changes_between_members_as_percent_of_their_mean_size": 2.3}, "r²SCAN-D4 against ωB97M-V": {"on_each_member's_sign": {"agree": 3, "disagree": 0}, "on_each_pair's_order": {"agree": 3, "disagree": 0}, "mean_difference": -0.0967, "mean_absolute_difference_as_percent_of_the_mean_size": 1.1, "mean_absolute_difference_in_changes_between_members_as_percent_of_their_mean_size": 8.0}, "B2GP-PLYP-D3(BJ) against ωB97M-V": {"on_each_member's_sign": {"agree": 3, "disagree": 0}, "on_each_pair's_order": {"agree": 3, "disagree": 0}, "mean_difference": -0.127, "mean_absolute_difference_as_percent_of_the_mean_size": 1.4, "mean_absolute_difference_in_changes_between_members_as_percent_of_their_mean_size": 3.0}}}, {"quantity": "the threshold at 0 K of dissociative attachment, with the electron on what remains, in eV", "methods_and_checks": ["A threshold is the least energy that an electron has to bring for the parts at rest, with no barrier or resonance calculated, and a negative one means that the step gives out energy. Single points in PySCF, in a triple-zeta basis with diffuse functions (quadruple zeta for CCSD(T)), on ωB97X-D3(BJ) structures, with a shared spin–orbit shift and, unless the value is vertical, zero-point energy. A member may never have been made. Each ion has the lowest form that any start reached. Other isomers weren't searched for, and may lie lower. Thresholds of attachment aren't checked against measurements."], "members": [{"member": "e⁻ + InH3(NMe3) → InH2(NMe3)⁻ + H (X = H)", "note": "In ωB97M-V the form found of InH2(NMe3)⁻ lies 0.79 eV above InH(NMe2)⁻ and CH4, which were calculated separately, so it's at best metastable, and a loose complex of those would be lower.", "ωB97M-V": 2.33, "PBE0-D3(BJ)": 2.21, "r²SCAN-D4": 2.24, "B2GP-PLYP-D3(BJ)": 2.3, "CCSD(T)": 2.32}, {"member": "e⁻ + InMe3(NMe3) → InMe2(NMe3)⁻ + CH3 (X = Me)", "note": "In ωB97M-V the form found of InMe2(NMe3)⁻ lies 0.57 eV above InMe(NMe2)⁻ and C2H6, which were calculated separately, so it's at best metastable, and a loose complex of those would be lower.", "ωB97M-V": 2.07, "PBE0-D3(BJ)": 1.97, "r²SCAN-D4": 1.78, "B2GP-PLYP-D3(BJ)": 1.99}, {"member": "e⁻ + InCl3(NMe3) → InCl2(NMe3)⁻ + Cl (X = Cl)", "ωB97M-V": 1.5, "PBE0-D3(BJ)": 1.46, "r²SCAN-D4": 1.49, "B2GP-PLYP-D3(BJ)": 1.43}], "agreement": {"margin": 0.05, "all methods": {"on_each_member's_sign": {"agree": 3, "disagree": 0}, "on_each_pair's_order": {"agree": 3, "disagree": 0}}, "PBE0-D3(BJ) against ωB97M-V": {"on_each_member's_sign": {"agree": 3, "disagree": 0}, "on_each_pair's_order": {"agree": 3, "disagree": 0}, "mean_difference": -0.0867, "mean_absolute_difference_as_percent_of_the_mean_size": 4.4, "mean_absolute_difference_in_changes_between_members_as_percent_of_their_mean_size": 9.6}, "r²SCAN-D4 against ωB97M-V": {"on_each_member's_sign": {"agree": 3, "disagree": 0}, "on_each_pair's_order": {"agree": 3, "disagree": 0}, "mean_difference": -0.13, "mean_absolute_difference_as_percent_of_the_mean_size": 6.6, "mean_absolute_difference_in_changes_between_members_as_percent_of_their_mean_size": 33.7}, "B2GP-PLYP-D3(BJ) against ωB97M-V": {"on_each_member's_sign": {"agree": 3, "disagree": 0}, "on_each_pair's_order": {"agree": 3, "disagree": 0}, "mean_difference": -0.06, "mean_absolute_difference_as_percent_of_the_mean_size": 3.1, "mean_absolute_difference_in_changes_between_members_as_percent_of_their_mean_size": 6.0}}}]}